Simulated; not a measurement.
{"formula": "Na2ZrMo3O12", "space_group": "C2/c", "property": "elastic stiffness", "method": {"name": "r²SCAN, from the stresses under strains of about 1% with the atoms relaxed, at 0 K", "program": "dft", "known_error": "In our tests of r²SCAN on semiconductors and insulators without moments, the bulk modulus was typically 6% from the measured one (167 crystals), and the shear modulus 4%, mostly too high (57)."}, "notes": ["The constants are the independent ones, in Voigt's notation, with x along a and y in the plane of a and b.", "The first three moduli are a polycrystal's, as Hill's means of Reuss's and Voigt's bounds, and they give the sound speeds and the Debye temperature. The hydrostatic bulk modulus is a single crystal's, in the limit of zero pressure. The minimum conductivity is Cahill's estimate of what vibrations alone would carry in the same solid fully disordered, at high temperature, and isn't the crystal's.", "An elastically stable crystal can still have unstable vibrations.", "The remaining notes are on the crystal's structure and ground state.", "A real form can lie above another if it is made at high pressure or temperature. DFT can also misrank two forms, as r²SCAN puts rutile above anatase, and hcp Co above bcc.", "In a wide-gap oxide of Ti, V, Nb, Ta, Mo or W, the gap in r²SCAN is typically 0 to 15% below the measured edge of absorption, by our tests."], "caution": "The crystal's structure or ground state is in some doubt; see the notes after the results.", "values": {"bulk_modulus_GPa": 54.9, "shear_modulus_GPa": 29.6, "young_modulus_GPa": 75.4, "poisson_ratio": 0.27, "elastically_stable": true, "elastic_constants_GPa": {"C11": 105, "C12": 40.9, "C13": 19.5, "C22": 72.9, "C23": 43.2, "C33": 121, "C44": 39.2, "C55": 28.7, "C66": 25.2, "C15": -7.4, "C25": -8.7, "C35": -6.4, "C46": -5.9}, "density_g_per_cm3": 4.56, "hydrostatic_bulk_modulus_GPa": 53.4, "bulk_modulus_bounds_GPa": [53.4, 56.3], "shear_modulus_bounds_GPa": [27.6, 31.7], "universal_anisotropy_index": 0.79, "bulk_over_shear_modulus": 1.85, "young_moduli_along_x_y_z_GPa": [81.6, 45.5, 95.5], "linear_compressibilities_along_x_y_z_per_TPa": [5.77, 8.35, 4.6], "longitudinal_sound_speed_km_per_s": 4.55, "transverse_sound_speed_km_per_s": 2.55, "mean_sound_speed_km_per_s": 2.84, "debye_temperature_K": 364, "minimum_lattice_thermal_conductivity_W_per_m_K": 1.0}, "structure": {"cell": {"a": 16.334, "b": 11.291, "c": 5.014, "beta": 103.75}, "sites": [["Na", "8f", 0.1625, 0.12, 0.4069], ["Zr", "4e", 0, 0.3742, 0.25], ["Mo", "4e", 0, 0.8562, 0.25], ["Mo", "8f", 0.1633, 0.3933, 0.8946], ["O", "8f", 0.0492, 0.23, 0.5222], ["O", "8f", 0.0731, 0.4619, 0.624], ["O", "8f", 0.0785, 0.0561, 0.9462], ["O", "8f", 0.103, 0.3092, 0.0869], ["O", "8f", 0.2184, 0.2958, 0.7441], ["O", "8f", 0.2323, 0.4705, 0.1628]], "relaxed_in": "r²SCAN", "starting_structure": "a measured one from the Crystallography Open Database"}, "ground_state": {"method": "r²SCAN", "program": "dft", "energy_above_hull_meV_per_atom": 7, "magnetic_order": "none"}, "notes_on_the_results": {"notes": ["The remaining notes are on the crystal's structure and ground state.", "The crystal lies 7 meV per atom above another structure of this formula, one built by analogy with a form of Na₂ThMo₃O₁₂, in space group C2/c too but with its atoms arranged differently."]}, "run_times": {"this_property": ["r²SCAN relaxation in a fixed cell for the elastic constants, 9 runs (36 atoms, 45 k-points): from 27 s to 89 s (both of those: 8 steps) on 16 vCPUs, summing to 7.5 min."]}}